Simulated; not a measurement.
{"formula": "K2Ag3Br8", "space_group": "C2/m", "property": "altermagnetism and spin splitting", "method": {"name": "r²SCAN+rVV10", "program": "dft", "known_error": "Its classing of a given order agreed with a second analysis for all 137 antiferromagnets in our tests, so it is as sure as the calculated order and structure."}, "notes": ["These values belong to the calculated collinear order, which may well not be the real one, and another order would have others.", "The remaining notes are on the crystal's structure and ground state.", "Without a U, r²SCAN+rVV10 can turn an insulating oxide or halide with moments into a metal.", "r²SCAN+rVV10 can give a metal moments that are too large, or that the real one lacks, and can choose the wrong order."], "caution": "The crystal's structure or ground state is in some doubt; see the notes after the results.", "structure": {"cell": {"a": 14.242, "b": 7.48, "c": 8.068, "beta": 104.97}, "sites": [["K", "4i", 0.2747, 0, 0.8159], ["Ag", "2a", 0, 0, 0], ["Ag", "4h", 0, 0.2454, 0.5], ["Br", "4i", 0.1209, 0, 0.4393], ["Br", "4i", 0.371, 0, 0.4945], ["Br", "8j", 0.0949, 0.2407, 0.8926]], "relaxed_in": "r²SCAN+rVV10", "starting_structure": "a calculated one from the Alexandria database"}, "values": {"is_altermagnet": false, "largest_spin_moment_within_a_sphere_μB": 0.17}, "ground_state": {"method": "r²SCAN+rVV10", "program": "dft", "energy_above_hull_meV_per_atom": 67, "magnetic_order": "antiferromagnetic", "kind_of_order_is_decided_in_this_method": false}, "notes_on_the_results": {"notes": ["In the calculated order, spins are parallel out to 3.81 Å, and opposed in half of the Ag1–Ag2 pairs at 4.43 Å. An element's sites are numbered as they come in the structure. The real crystal's pattern can be another.", "It isn't an altermagnet, since a translation takes one spin's atoms to the other's, which makes the two spins' bands the same at every k-point. None of the orders that were searched is one.", "The remaining notes are on the crystal's structure and ground state.", "The magnetic order is undecided, since the lowest states are too close to rank with confidence."]}}